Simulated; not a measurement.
{"formula": "Dy2CoGe2", "space_group": "C2/m", "property": "surface energy and work function", "of": {"face": "(0 0 1)", "termination": "Dy, with Ge at 0.18 Å beneath it as cut"}, "method": {"name": "r²SCAN on a slab", "program": "our DFT code", "known_error": "In our r²SCAN tests on four faces of Fe and Ni, work functions were 0.25 to 1.0 eV too low, and Fe's mean surface energy matched measurement; other magnets' are untested."}, "notes": ["The slab was started in the crystal's magnetic order, and no other was tried at the face.", "The surface stress is rough: in our test on one face of a metal, it went from 0.8 to 1.9 N/m with the mesh and the thickness.", "The moments are sizes, for each element's outermost atoms, however deep those lie. Each is within a sphere whose radius is about 0.4 of its atom's shortest bond, so a change in that bond at the face changes the value by that alone.", "The slab is bare and stoichiometric. A learned potential (PET-OMat) chose its cut and starting positions, from which r²SCAN relaxed it. A reconstruction may have been missed, and no other thickness was tried.", "The remaining notes are on the crystal's structure and ground state.", "Dy is calculated as trivalent, with its 4f electrons held in the core, so their moment and levels are left out. Its PAW file is pslibrary's, regenerated with an added f projector that was set by agreement with VASP.", "r²SCAN puts the magnetic metals Cr, Fe and Co too low in energy beside many of their compounds, so one that has been made can seem unstable, most of all where that element is among its competing phases.", "r²SCAN can give a metal moments that are too large, or that the real one lacks, and can choose the wrong order."], "values": {"surface_energy_J_per_m2": 1.23, "work_function_eV": 3.28, "tensile_surface_stress_averaged_over_directions_N_per_m": 2.1, "outer_atoms_move_out_from_slab_middle_A": {"Dy": -0.02}, "moment_within_spheres_of_topmost_atoms_μB": {"Co": 1.26}, "their_moment_within_spheres_in_the_crystal_μB": {"Co": 1.22}}, "structure": {"cell": {"a": 10.437, "b": 4.215, "c": 10.16, "beta": 118.66}, "sites": [["Dy", "4i", 0.0059, 0, 0.3329], ["Dy", "4i", 0.1852, 0, 0.1067], ["Co", "4i", 0.273, 0, 0.6312], ["Ge", "4i", 0.3464, 0, 0.4308], ["Ge", "4i", 0.4877, 0, 0.1263]], "relaxed_in": "r²SCAN", "starting_structure": "a calculated one from the Materials Project", "slab": {"atoms": 40, "thickness_A": 17.8, "surface_cell": {"a": 4.22, "b": 10.44, "gamma": 90.0}}}, "ground_state": {"method": "r²SCAN", "program": "our DFT code", "energy_above_hull_meV_per_atom": 10, "magnetic_order_without_4f_moments": "antiferromagnetic"}, "notes_on_the_results": {"notes": ["The cut breaks 18.2 Dy–Ge (3.03 Å), 13.6 Dy–Dy (3.41 to 3.71 Å) and 4.5 Ge–Ge (2.70 Å) bonds per nm², for the two new faces together."]}, "run_times": {"this_property": ["The learned potential PET-OMat, first guess at the structure, which DFT may not use (20 atoms): 9 s on 4 vCPUs (AMD EPYC).", "The learned potential PET-OMat, screening and relaxations of candidate slabs, 5 runs: from 9 s (at most 96 atoms) to 4.2 min (at most 96 atoms, 12 faces) on 16 vCPUs, summing to 6.8 min.", "Our DFT code, r²SCAN relaxation in a fixed cell, 3 runs (spin-polarised, cell with vacuum): from 5.5 min (40 atoms, 36 k-points, 7 steps) to 18 min (100 atoms, 12 k-points, 9 steps) on 16 vCPUs (Intel Xeon), summing to 34 min.", "Our DFT code, r²SCAN single point, 6 runs (spin-polarised): from 6.2 min (20 atoms, 78 k-points, cell with vacuum) to 33 min (20 atoms, 744 k-points) on 16 vCPUs (Intel Xeon), summing to 80 min.", "Together these used 32 vCPU-hours.", "These runs were for 3 cuts of its faces together."]}}